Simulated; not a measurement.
{"formula": "Mg5PtAu2", "space_group": "Pbam", "property": "plasma frequency and Fermi velocity", "method": {"name": "r²SCAN", "program": "The DFT code and BoltzTraP2 26.3.1", "known_error": "In our tests on 28 metals, its plasma frequencies missed the measured ones by 13% in the median and were mostly too high, most of all in the magnets Fe and FeSn, at 1.7 and 2.6 times the measured."}, "notes": ["BoltzTraP2 interpolated the bands from 2232 irreducible k-points. The sums over the Fermi surface are at 300 K, without spin–orbit coupling. The plasma frequency is Drude's, unscreened. All electrons are taken to have one mean free path λ, which isn't calculated. Correlations that make electrons heavier are left out."], "structure": {"cell": {"a": 5.753, "b": 11.109, "c": 4.481}, "sites": [["Mg", "2a", 0, 0, 0], ["Mg", "4g", 0.1248, 0.2692, 0], ["Mg", "4h", 0.1607, 0.6048, 0.5], ["Pt", "2c", 0, 0.5, 0], ["Au", "4h", 0.1335, 0.8589, 0.5]], "relaxed_in": "r²SCAN", "starting_structure": "a calculated one from the Alexandria database"}, "values": {"plasma_frequency_eV": 6.17, "rms_fermi_velocity_1e5_m_per_s": 9.06, "resistivity_times_mean_free_path_1e-16_ohm_m2": 12.4, "lowest_plasma_frequency_eV": 5.9, "highest_plasma_frequency_eV": 6.32, "resistivity_times_mean_free_path_along_best_axis_1e-16_ohm_m2": 11.8, "resistivity_times_mean_free_path_along_worst_axis_1e-16_ohm_m2": 13.3}, "ground_state": {"method": "r²SCAN", "program": "dft", "energy_above_hull_meV_per_atom": 32, "magnetic_order": "none"}, "notes_on_the_results": {"notes": ["The plasma frequency is 6.32 eV along c, 6.27 along b and 5.90 along a, with a root mean square of 6.17. On their own k-mesh, these sums have 0.32 states per eV and atom at the Fermi level.", "The resistivity times λ is 11.8 × 10⁻¹⁶ Ω m² along b, 12.1 along c and 13.3 along a, with a harmonic mean of 12.4."]}, "run_times": {"this_property": ["r²SCAN single point with band energies, 11 runs (16 atoms, 168 k-points): from 8 s (bands at 56 k-points) to 74 s (bands at 744 k-points) on 16 vCPUs, summing to 8.2 min.", "BoltzTraP2, band interpolation and Boltzmann transport, 5 runs (16 atoms): from 8 s (8 bands, 56 irreducible k-points) to 51 s (9 bands, 2,232 irreducible k-points) on 4 vCPUs (AMD EPYC), summing to 1.7 min.", "Together these used 2.3 vCPU-hours."]}}